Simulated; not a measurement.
{"formula": "VRh4Ga3", "space_group": "P4/mmm", "property": "orbital make-up of the electronic states", "method": {"name": "r²SCAN, with Löwdin's projections of the states", "program": "our DFT code", "known_error": "In our tests on 61 crystals, our DFT code and VASP agreed within 0.05 eV on a centre and 1 point on a share nine times in ten, but another choice of orbitals often changes a share by 10 to 60% of itself, and typically moves a centre by 0.1 eV, or by 0.3 for an early metal's d and 0.7 for a metal's p."}, "notes": ["Our DFT code projects the states on free atoms' orbitals, made orthogonal by Löwdin's method, and our own script averages over energy, so counts and shares are approximate.", "A shell's centre is the mean energy of the middle 80% of its filled states, over all its element's atoms, and its marks are the means around their 10% and 90% points. Its count includes its share of the bonds, so a formally empty shell has one too.", "Energies are from the Fermi level, and states are counted down to −12 eV, or −17 for V 3d, Ga 4s and Ga 4p. A shell may have gaps between its marks, so its centre is a mean and needn't be a level. Weight in a distant band can pull a mark far out, and the centre too.", "Densities of states are of both spins, and are converged to about 5%, except beside narrow peaks and in dips. Those at the Fermi level are averaged over about 0.1 eV, so beside a steep edge they take in its tail.", "The rest of the states lies in shells that aren't named, such as most elements' outer s, or in no orbital, as between the atoms. Most metals' empty p shells aren't projected on, so their neighbours' counts and shares take in part of that weight.", "The remaining notes are on the crystal's structure and ground state.", "r²SCAN can give a metal moments that are too large, or that the real one lacks, and can choose the wrong order."], "values": {"filled_shells": {"V 3d": {"electrons_per_atom": 3.7, "centre_eV": -1.8, "lower_mark_eV": -4.8, "upper_mark_eV": -0.2}, "Rh 4d": {"electrons_per_atom": 8.4, "centre_eV": -3.22, "lower_mark_eV": -5.4, "upper_mark_eV": -1.6}, "Ga 4s": {"electrons_per_atom": 1.0, "centre_eV": -8.06, "lower_mark_eV": -10.1, "upper_mark_eV": -4.1}, "Ga 4p": {"electrons_per_atom": 2.1, "centre_eV": -4.54, "lower_mark_eV": -8.1, "upper_mark_eV": -1.7}}, "states_at_the_fermi_level_per_eV_per_atom": 0.35, "mean_states_per_eV_per_atom_in_ranges_from_the_fermi_level": {"−1.5 to 0 eV": 0.41, "−0.3 to 0 eV": 0.81, "0 to 0.3 eV": 0.37, "0 to 1.5 eV": 0.58}, "shares_at_the_fermi_level_percent": {"Rh 4d": 49, "V 3d": 31, "Ga 4p": 13, "Ga 4s": 2, "the rest": 5}, "states_at_the_fermi_level_per_eV_per_atom_of_its_element": {"V 3d": 0.87, "Rh 4d": 0.34, "Ga 4s": 0.014, "Ga 4p": 0.12}}, "structure": {"cell": {"a": 4.24, "c": 6.073}, "sites": [["V", "1a", 0, 0, 0], ["Rh", "4i", 0, 0.5, 0.2558], ["Ga", "1b", 0, 0, 0.5], ["Ga", "1c", 0.5, 0.5, 0], ["Ga", "1d", 0.5, 0.5, 0.5]], "relaxed_in": "r²SCAN", "starting_structure": "a calculated one from the Alexandria database"}, "ground_state": {"method": "r²SCAN", "program": "our DFT code", "energy_above_hull_meV_per_atom": 10, "magnetic_order": "antiferromagnetic"}, "notes_on_the_results": {"notes": ["Within 1.5 eV of the Fermi level the density of states, per eV and atom and averaged over about 0.1 eV, is highest (1.11) at −0.25 eV. It stays above half of that from −0.38 to −0.12 eV. Within 1.5 eV of the Fermi level it is lowest (0.19) at −0.60 eV."]}, "run_times": {"this_property": ["Our DFT code, r²SCAN single point with density of states (16 atoms, 7×7×7 k-mesh, 12×12×12 k-mesh for the density of states, spin-polarised): 70 s on 16 vCPUs (AMD EPYC)."]}}